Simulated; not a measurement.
{"formula": "CuNb13O33", "space_group": "C2/m", "property": "vacancy", "of": {"defect": "Nb vacancy", "charge": 0}, "method": {"name": "r²SCAN supercell, relaxed in a fixed cell", "program": "dft", "known_error": "In 25 pure metals the vacancy's energy was 0.3 eV from the measured one on average and up to 1.1 eV off, and five vacancies other than O's in compounds with a gap were 0.2 to 1.1 eV too low; no alloy or metallic compound was checked, and of magnetic compounds only two oxides, whose O vacancies were 0.3 and 0.9 eV too high."}, "notes": ["Those differ slightly, which adds to the error of any difference between the runs, and can by itself fail a check.", "Only the neutral defect was calculated, though in a crystal with a gap a charged one may cost less.", "An element's sites are numbered in the order in which the structure lists them.", "The remaining notes are on the crystal's structure and ground state.", "r²SCAN binds monovalent Cu in oxides too weakly against divalent Cu and the metal, by about 0.1 eV for each Cu atom in our test against measurement. So it makes Cu₂O unstable against CuO and Cu, though the real one is stable.", "r²SCAN puts Cu's and Ag's filled d levels too high, so such a compound's gap is typically 0.8 to 1.5 eV too narrow, and can close."], "structure": {"cell": {"a": 22.619, "b": 3.811, "c": 15.502, "beta": 91.55}, "sites": [["Cu", "2a", 0, 0, 0], ["Nb", "2c", 0, 0, 0.5], ["Nb", "4i", 0.0694, 0, 0.7285], ["Nb", "4i", 0.088, 0, 0.1805], ["Nb", "4i", 0.1389, 0, 0.9665], ["Nb", "4i", 0.156, 0, 0.4082], ["Nb", "4i", 0.2242, 0, 0.6384], ["Nb", "4i", 0.2927, 0, 0.8726], ["O", "2d", 0, 0.5, 0.5], ["O", "4i", 0.0125, 0, 0.2116], ["O", "4i", 0.0345, 0, 0.6198], ["O", "4i", 0.0731, 0, 0.0486], ["O", "4i", 0.0825, 0, 0.4531], ["O", "4i", 0.102, 0, 0.8649], ["O", "4i", 0.129, 0, 0.2896], ["O", "4i", 0.1526, 0, 0.6931], ["O", "4i", 0.1821, 0, 0.113], ["O", "4i", 0.1959, 0, 0.5267], ["O", "4i", 0.2235, 0, 0.9307], ["O", "4i", 0.2512, 0, 0.3624], ["O", "4i", 0.2664, 0, 0.7637], ["O", "4i", 0.3201, 0, 0.5989], ["O", "4i", 0.3456, 0, 0.0028], ["O", "4i", 0.3884, 0, 0.8336], ["O", "4i", 0.4294, 0, 0.2536]], "relaxed_in": "r²SCAN", "starting_structure": "a measured one from the Crystallography Open Database"}, "values": {"formation_energy_with_its_atom_put_in_its_element_eV": null, "element_as": null, "change_of_net_moment_muB": null}, "ground_state": {"method": "r²SCAN", "program": "dft", "energy_above_hull_meV_per_atom": 3, "magnetic_order": "none"}, "notes_on_the_results": {"notes": ["Its energy isn't settled. The electrons or holes that it frees crowd the bands of so small a supercell, which can make its energy far too high. In a supercell of 141 atoms that repeats every 11.4 Å, the calculation gave 10.05 eV for the vacancy on Nb7, against bcc Nb (space group Im-3m). That is after 6.40 eV was taken off, by an estimate, for electrons or holes that crowd the bands. A lone vacancy's energy in this crystal may be very different, so nothing here counts as a value. A learned potential (PET-OMat) finds the crystal itself ready to distort, which may be its own error, so DFT started from the undistorted crystal. There was no general search for other minima, and one may be lower. 18 further starting structures for DFT, on three of the sites, had a new bond or two between the vacancy's anions. Those gave no clearly lower form."]}, "run_times": {"this_property": ["Choice of a supercell: 1 s on 16 vCPUs (AMD EPYC).", "The learned potential PET-OMat, relaxations of a supercell with a vacancy (140 atoms, 7 defect positions): 5.5 min on 16 vCPUs (AMD EPYC).", "r²SCAN relaxation in a fixed cell, 51 runs (4 k-points): from 82 s (140 atoms, 9 steps) to 10 min (140 atoms, spin-polarised, 23 steps) on 16 vCPUs (AMD EPYC), summing to 3.6 h.", "r²SCAN single point, 46 runs: from 41 s (47 atoms, 36 k-points) to 6.1 min (140 atoms, 12 k-points, spin-polarised) on 16 vCPUs (AMD EPYC), summing to 95 min.", "r²SCAN single point (47 atoms, 12 k-points): 25 s on 4 vCPUs (AMD EPYC).", "r²SCAN single point, 2 runs (140 atoms, 4 k-points, spin-polarised): 9.4 to 11 min each on 16 vCPUs (AMD EPYC).", "Together these used 90 vCPU-hours.", "Its runs, timed or not, include those on the perfect crystal, but not any shared ones behind its element's energy."]}}